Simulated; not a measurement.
{"formula": "C18H16O4", "space_group": "P-1", "property": "effective masses", "method": {"name": "r²SCAN+rVV10 without spin–orbit coupling or phonons, as the bare bands' conductivity masses, averaged over each edge's carriers at 300 K", "program": "The DFT code and BoltzTraP2 26.3.1"}, "notes": ["A carrier's mass is the harmonic mean over directions.", "The distance to the next band is the least at one k-point, among the states within 0.1 eV of the edge.", "A density-of-states mass gives the effective density of states at 300 K, and can lie under the conductivity mass where a band isn't parabolic.", "Values are capped at 50 mₑ. A heavier mass is only rough, and the interpolation's noise can make it far too light.", "Coordinates of k are in the reciprocal axes of the conventional cell.", "The remaining notes are on the crystal's structure and ground state.", "In a crystal of molecules, the gap in r²SCAN+rVV10 was typically 35 to 45% narrower than by G₀W₀ in our tests."], "caution": "The crystal's structure or ground state is in some doubt; see the notes after the results.", "values": {"electron_mass_mₑ": 5.9, "electron_masses_by_direction_mₑ": {"at 19° from the normal to the bc plane": 3.2, "at 7° from c": 5.5, "normal to the ac plane": "over 50"}, "electron_density_of_states_mass_mₑ": 5.4, "effective_density_of_conduction_states_at_300_K_per_cm3": 3.2e+20, "conduction_bottom_at": "zone-boundary point k = (0.5, 0, −0.5)", "distance_to_the_next_conduction_band_eV": 0.19, "hole_mass_mₑ": "over 50", "hole_masses_by_direction_mₑ": {"at 16° from [101]": "over 50", "at 11° from a": "over 50", "at 7° from the normal to the ac plane": "over 50"}, "hole_density_of_states_mass_mₑ": 15, "effective_density_of_valence_states_at_300_K_per_cm3": 1.4e+21, "valence_top_at": "Γ", "distance_to_the_next_valence_band_eV": 0.28}, "structure": {"cell": {"a": 7.647, "b": 10.219, "c": 10.315, "alpha": 107.54, "beta": 108.33, "gamma": 100.2}, "sites": [["C", "2i", 0.0574, 0.2428, 0.1889], ["C", "2i", 0.0789, 0.2687, 0.0702], ["C", "2i", 0.1557, 0.1592, 0.2505], ["C", "2i", 0.1601, 0.7378, 0.4457], ["C", "2i", 0.2003, 0.2103, 0.0081], ["C", "2i", 0.192, 0.8859, 0.4983], ["C", "2i", 0.2259, 0.2333, 0.8775], ["C", "2i", 0.1959, 0.6702, 0.3219], ["C", "2i", 0.2663, 0.3861, 0.8865], ["C", "2i", 0.2534, 0.9662, 0.4247], ["C", "2i", 0.2699, 0.0921, 0.1852], ["C", "2i", 0.2813, 0.124, 0.4759], ["C", "2i", 0.2911, 0.1231, 0.0659], ["C", "2i", 0.2637, 0.7505, 0.2509], ["C", "2i", 0.2883, 0.8984, 0.2996], ["C", "2i", 0.3273, 0.5308, 0.7552], ["C", "2i", 0.3977, 0.5205, 0.6327], ["C", "2i", 0.3527, -0.0222, 0.215], ["H", "2i", -0.0038, 0.6636, 0.9729], ["H", "2i", 0.0335, 0.7112, 0.7605], ["H", "2i", 0.0957, 0.1712, 0.7765], ["H", "2i", 0.1065, 0.6758, 0.5015], ["H", "2i", 0.1682, 0.9391, 0.5965], ["H", "2i", 0.1901, 0.556, 0.7326], ["H", "2i", 0.1714, 0.5548, 0.2799], ["H", "2i", 0.2679, 0.1662, 0.5814], ["H", "2i", 0.2907, 0.4403, 0.5268], ["H", "2i", 0.342, 0.193, 0.8571], ["H", "2i", 0.295, 0.6988, 0.1562], ["H", "2i", 0.38, 0.0723, 0.0163], ["H", "2i", 0.4277, 0.6247, 0.6227], ["H", "2i", 0.4219, 0.1838, 0.4858], ["H", "2i", 0.4316, 0.6119, 0.8609], ["H", "2i", 0.5312, 0.491, 0.6573], ["O", "2i", 0.1329, 0.1549, 0.3741], ["O", "2i", 0.2711, 0.4902, 0.9843], ["O", "2i", 0.2957, 0.392, 0.7666], ["O", "2i", 0.5384, 0.0627, 0.8428]], "relaxed_in": "r²SCAN+rVV10", "starting_structure": "a measured one from the Crystallography Open Database"}, "ground_state": {"method": "r²SCAN+rVV10", "program": "dft", "energy_above_hull_meV_per_atom": 197, "magnetic_order": "none"}, "notes_on_the_results": {"notes": ["Electrons, whose edge lies at the zone-boundary point k = (0.5, 0, −0.5): 3.18 mₑ at 19° from the normal to the bc plane, 5.49 at 7° from c and 120 normal to the ac plane, with a harmonic mean of 5.94. Their density-of-states mass, with all bands and valleys, is 5.44 mₑ. At the edge's own wavevector, the next band lies 0.35 eV higher. Among the states within 0.1 eV of the edge, that vertical distance falls to about 0.19 eV.", "Holes, whose edge lies at Γ: 67 mₑ at 16° from [101], 110 at 11° from a and 740 at 7° from the normal to the ac plane, with a harmonic mean of 120. Their density-of-states mass, with all bands and valleys, is 14.7 mₑ. At the edge's own wavevector, the next band lies 0.35 eV lower. Among the states within 0.1 eV of the edge, that vertical distance falls to about 0.28 eV.", "The remaining notes are on the crystal's structure and ground state.", "The crystal's relaxation moved far from the starting structure.", "Its volume ends 7% smaller than in the measured structure from which it began. The calculation leaves out thermal and zero-point expansion."], "on_the_method": {"known_error": "We have no test on crystals of molecules or on bands as narrow as its electrons' and holes', whose masses depend strongly on the functional, and whose real carriers often hop as small polarons."}}, "run_times": {"this_property": ["r²SCAN+rVV10 single point with band energies, 4 runs (76 atoms, 18 k-points): from 35 s (bands at 42 k-points) to 2.6 min (bands at 320 k-points) on 16 vCPUs, summing to 5.6 min.", "BoltzTraP2, band interpolation and Boltzmann transport (76 atoms, 4 bands, 290 irreducible k-points): 2 s on 4 vCPUs (AMD EPYC).", "Together these used 90 vCPU-minutes."]}}